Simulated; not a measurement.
{"formula": "Sc5Zn2Sn", "space_group": "I4/mcm", "property": "optical response and colour of a metal", "method": {"name": "r²SCAN", "program": "dft", "known_error": "In our tests on 21 metals, its reflectance near 633 nm missed the measured one by 4 percentage points in the median, but by 19 to 28 in copper, TiN and AuAl₂, and in an earlier test by 38 in VN."}, "notes": ["The spectrum is that of independent particles, without local fields or spin–orbit coupling. The free electrons' damping isn't calculated, but taken as 0.1 eV. The transitions between bands are smeared by 0.1 eV, and their lifetimes, which would smooth peaks and dips, are left out.", "A reflectance is a flat surface's at normal incidence, and the colour is that of its mirror reflection in daylight. They and ε are means over polarisations. The film is free-standing and has that mean ε, and the sunlight is AM1.5G. The sphere is far smaller than the wavelength, and a value for a range is a mean over photon energy. The dip is the lowest clear local minimum from 390 to 750 nm, and its place is only rough.", "The lowest plasmon is taken as the first energy at which ε₁ rises through zero with an ε₂ under 2, or under 5 if that zero is sharp. The strongest peak of energy loss can lie far higher. Over 8 eV ε₁ often grazes zero, so the plasmon can be many eV wide, and another zero could have counted. Its energy hasn't been tested against measurement."], "structure": {"cell": {"a": 7.51, "c": 12.099}, "sites": [["Sc", "4c", 0, 0, 0], ["Sc", "16l", 0.1566, 0.6566, 0.1456], ["Zn", "8h", 0.3662, 0.8662, 0], ["Sn", "4a", 0, 0, 0.25]], "relaxed_in": "r²SCAN", "starting_structure": "a calculated one from the Alexandria database"}, "values": {"unscreened_plasma_energy_of_free_electrons_eV": 1.87, "least_unscreened_plasma_energy_over_polarisations_eV": 1.48, "polarisation_of_plasmon_and_onset": "along c", "lowest_plasmon_eV": 13.76, "interband_onset_eV": null, "reflectance_percent": {"450 nm": 44, "550 nm": 41, "633 nm": 44, "650 nm": 47}, "permittivity_at_633_nm": {"ε1": -1.9, "ε2": 9.6}, "dip_in_reflectance": {"wavelength_nm": 600, "reflectance_percent": 40}, "interband_ε2": {"0.5 eV": 71, "0.75 eV": 56, "1 eV": 44, "1.25 eV": 27, "1.5 eV": 18, "2 eV": 9.3, "3 eV": 10, "5 eV": 7.0}, "plasmonic_quality_−ε1/ε2_at_633_nm": 0.2, "colour_CIELAB": {"L*": 71, "a*": 1, "b*": -2, "C*": 2}, "sunlight_absorbed_by_an_opaque_piece_percent": 45, "daylight_through_a_10_nm_film_percent": 40, "width_of_hyperbolic_range_eV": 0.0, "absorption_of_a_small_sphere_in_water_um2_per_um3": {"400 to 700 nm": 21, "700 to 1350 nm": 7.0}, "mean_interband_ε2_from_800_to_2500_nm": 42}, "ground_state": {"method": "r²SCAN", "program": "dft", "energy_above_hull_meV_per_atom": 17, "magnetic_order": "none"}, "notes_on_the_results": {"notes": ["The free electrons' plasma energy is 1.87 eV (1.5 across c and 2.5 along c). The plasmon is given for light polarised along c, where the crystal conducts best. That polarisation's ε₁ first rises through zero at 0.43 eV, but with an ε₂ of 61 that is too damped to count as a plasmon. The lowest zero that is sharp, or has little loss, is the plasmon at 13.76 eV.", "Up to 8 eV, the mean ε₂ of the transitions between bands has a local peak of 8.5 at 5.8 eV. For light polarised along c, the ε₂ of the transitions between bands is already over 1 at 0.3 eV, the lowest energy that is looked at, so no onset is given. A clear window, in which it stays under 1 just above the plasmon, is looked for only where the plasmon lies under 5 eV.", "At 633 nm, by axis, ε is 0.38 + 7.5i across c and −6.5 + 14i along c. Depending on the polarisation, it reflects 36% across c and 59% along c, a contrast of 23 points.", "Between 0.5 and 5 eV, a small sphere of it in water absorbs with its most prominent peak at 1.88 eV, where its cross-section for each volume is 20 μm² per μm³ and ε is −1.4 + 7.6i for the polarisation that absorbs most. By 5 eV that cross-section has risen further, to 53. The sphere's plasmon needs ε₁ near −3.5 and a small ε₂.", "From 1.95 eV to 3.23 eV, ε₁ is negative for one polarisation and positive for another, and that is the widest of several such stretches. But to count as hyperbolic it has to be larger in size than ε₂ in both, and no such range is 0.05 eV wide. Within that stretch it comes nearest at 2.07 eV, where ε is 2.5 + 8.0i across c and −4.1 + 12i along c."]}, "run_times": {"this_property": ["r²SCAN single point with independent-particle optics (16 atoms, 200 k-points, 100-point k-mesh for the optics, 241 bands, k·p interpolation between the k-points): 3.1 min on 4 vCPUs (AMD EPYC)."]}}